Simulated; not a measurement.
{"material": "amorphous Al₃₈Zr₂₄Ta₂₁Nb₁₇ oxide", "nominal_atomic_percent": {"Al": 12.67, "Nb": 5.67, "O": 66.67, "Ta": 7.0, "Zr": 8.0}, "how_its_cells_were_made": "The learned potential PET-MAD-S 1.6 cooled 6 melts of about 100 atoms (starting temperature 2800 to 4100 K) at 62 to 90 K/ps, with its pressure corrected to DFT's, to 45% of their starting temperature, and then to 300 K in a few ps. VASP, in r²SCAN+rVV10 without spin, then relaxed each glass's atoms and volume at 0 K. Springs kept the hot anions from pairing. So fast a quench leaves more disorder than a real glass has, and the composition may really crystallise or unmix.", "cell": "Number 3 of 6. One cell's values scatter about the glass's.", "atoms_in_the_cell": {"Al": 12, "Nb": 5, "O": 64, "Ta": 7, "Zr": 8}, "structure": {"method": "A learned potential's quench, last relaxed in r²SCAN+rVV10 by our DFT code.", "cubic_cell_side_angstrom": 10.639, "positions_angstrom": {"Al": [[10.52, 6.14, 5.3], [3.05, 2.58, 10.33], [6.48, 3.1, 2.99], [2.85, 10.63, 4.53], [1.19, 8.42, 4.73], [5.82, 5.0, 8.16], [2.95, 6.4, 6.18], [0.86, 10.51, 7.13], [6.47, 8.05, 1.71], [2.67, 5.43, 3.53], [3.49, 9.41, 7.19], [4.77, 4.02, 5.79]], "Nb": [[9.26, 1.12, 5.45], [6.87, 10.09, 7.6], [10.0, 6.95, 0.2], [8.09, 0.31, 2.27], [8.19, 6.07, 2.77]], "O": [[7.76, 4.25, 3.08], [7.09, 1.56, 3.55], [2.95, 2.99, 5.9], [9.43, 5.3, 1.27], [5.89, 5.51, 6.29], [10.25, 7.96, 5.34], [9.26, 0.14, 3.83], [7.06, 9.5, 2.57], [3.17, 9.29, 0.46], [0.4, 8.5, 0.48], [4.4, 4.04, 7.65], [5.3, 6.57, 8.84], [2.21, 2.75, 8.79], [5.94, 9.56, 5.61], [10.42, 4.02, 8.7], [3.27, 4.35, 10.45], [6.52, 1.0, 8.61], [0.49, 0.73, 9.75], [9.27, 7.12, 9.2], [3.96, 6.82, 0.52], [0.54, 1.54, 6.41], [7.55, 0.61, 6.13], [8.78, 2.84, 6.34], [8.33, 2.41, 9.79], [4.86, 8.06, 2.74], [2.26, 9.19, 3.47], [2.92, 8.4, 8.71], [7.2, 7.05, 4.03], [5.09, 9.4, 8.19], [3.92, 7.87, 6.2], [1.94, 1.43, 4.03], [5.91, 4.18, 9.95], [0.44, 3.06, 0.76], [3.83, 4.63, 2.38], [7.55, 4.64, 8.16], [6.29, 6.13, 1.59], [5.97, 8.65, 0.13], [0.38, 4.48, 5.93], [8.37, 7.54, 1.51], [10.15, 2.56, 4.2], [9.85, 5.68, 3.73], [9.34, 0.06, 0.87], [3.69, 5.32, 5.0], [4.5, 1.87, 9.62], [1.65, 6.68, 4.93], [1.82, 9.65, 5.83], [5.61, 3.16, 1.44], [3.87, 0.27, 6.06], [0.45, 9.04, 8.17], [2.15, 6.72, 2.45], [7.35, 8.04, 6.95], [6.74, 0.97, 0.86], [0.88, 5.97, 10.42], [9.36, 6.12, 6.68], [2.12, 5.93, 7.6], [8.96, 2.29, 1.8], [4.25, 0.63, 3.52], [8.34, 9.65, 8.53], [9.82, 10.25, 6.46], [1.64, 3.94, 3.47], [2.86, 1.84, 1.22], [2.45, 0.14, 8.05], [5.45, 2.27, 6.39], [5.14, 3.18, 4.13]], "Ta": [[3.2, 8.17, 2.0], [6.4, 2.18, 10.17], [1.18, 2.91, 5.23], [4.6, 8.04, 9.67], [9.86, 1.76, 0.06], [9.16, 4.33, 7.39], [4.88, 5.02, 0.8]], "Zr": [[9.37, 8.18, 7.36], [10.16, 3.74, 2.45], [1.69, 4.76, 9.05], [3.77, 1.95, 7.59], [3.4, 2.47, 2.91], [1.51, 9.59, 9.8], [6.0, 7.47, 5.62], [5.7, 0.86, 4.99]]}}, "density": {"method": "The volume that VASP's r²SCAN+rVV10 gave after the learned potential's quench.", "known_error": "It was 4% from the measured density (root mean square) in 45 oxide glasses and dense films.", "g_per_cm3": 5.25}, "thermal_conductivity": {"method": "Calculated by the harmonic theory of Allen and Feldman, in r²SCAN+rVV10 without spin, by our plane-wave PAW DFT code. That relaxed the cell's atoms again at its volume, to 0.003 eV/Å, and found its force constants by perturbation theory, at 500 eV and Γ. They were interpolated to 4×4×4 wavevectors, with the long-ranged forces of the Born charges. A mode's diffusivity sums its couplings to the others by the heat flux, and we gave that sum's delta function a Gaussian's standard deviation of 1.3 meV, which is four spacings of the lower half of the modes. The modes have Bose–Einstein statistics, and the structure is frozen at every temperature. Anharmonicity, the long free paths of sound waves, any electrons' heat and a film's interfaces are left out.", "known_error": "It usually reads low, and it failed its check on films. For about 55 bulk oxide glasses at room temperature, it gave a median 0.8 of the measured value, and 0.65 to 1.1 for eight in ten. About a quarter of those were measured as diffusivities, which we multiplied by our own heat capacities. For 19 oxide and nitride films the median was 0.8 too, but that range was 0.5 to 1.6, and it predicted the changes between one laboratory's films no better than assuming none. In–Zn and In–Ga–Zn oxides read 0.45 to 0.75, and no oxide of Hf or Zr could be checked. Other temperatures are nearly unchecked, and the cold values can be much lower still, as Si₃N₄'s was at 100 K.", "at_300_k_w_per_m_k": 0.854, "along_x_y_and_z_at_300_k_w_per_m_k": [0.859, 0.9, 0.804], "by_temperature_w_per_m_k": {"100 K": 0.388, "150 K": 0.559, "200 K": 0.688, "250 K": 0.784, "300 K": 0.854, "400 K": 0.946, "500 K": 0.999, "600 K": 1.03}}, "dielectric_response": {"method": "Perturbation theory in r²SCAN+rVV10 by our DFT code, on a shifted 2×2×2 mesh, with the ions' part from the harmonic modes at Γ. One soft mode can dominate that part in a cell.", "known_error": "These weren't themselves checked against measurements. In 356 oxide cells both constants were a median 2% above those of a method in VASP, whose static constant erred by about 25% against measured oxides. That one was 1.6 to 1.8 times too high for five of nine films with much La or Zr, and only 0.4 to 0.6 of the four highest measured constants, those of Nb₂O₅, SrTa₂O₆, LaLuO₃ and a bismuth borate.", "electronic_dielectric_constant": 3.98, "static_dielectric_constant": 15.6, "mean_born_charges_e": {"Al": 3.12, "Nb": 5.77, "O": -2.29, "Ta": 5.51, "Zr": 5.18}}, "run_times": ["r²SCAN+rVV10 relaxation, perturbation theory with a field and Allen–Feldman sums in our DFT code (96 atoms): 458 s on 16 vCPUs (AMD EPYC)."]}